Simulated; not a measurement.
{"formula": "Co2AsTe", "space_group": "P-6m2", "property": "magnetic ground state among collinear orders", "method": {"name": "r²SCAN", "program": "dft", "known_error": "On metals of V to Ni other than oxides and halides in our tests, it told rightly whether a magnet has a net moment or is an antiferromagnet in 82 of 96, made strong magnets' net moments 14% too large on average, and gave moments to 13 of 22 that have no magnetic order. Its competing phases and elements may have used any of our builds. Put on one zero, their energies agreed within 0.13 meV per atom in nine of ten, but about one magnetic run in fifty ended in another state."}, "notes": ["The moments are spins alone, and a site's is that within a sphere whose radius is about 0.4 of its atom's shortest bond.", "The values with spin–orbit coupling rest on a further run, with no atom moved and the spins started along c. All the others leave it out.", "Moments that are too large can reverse the polarisation's sign, as they do in iron.", "In our tests r²SCAN made most magnetic metals' net moments too large, a few by over half. A weak moment can be several times too large, and even a large one may not be real.", "r²SCAN puts the magnetic metals Cr, Fe and Co too low in energy beside many of their compounds, so this crystal's energy above the hull may be too high."], "caution": "Some of these results are doubtful; see the notes after them.", "structure": {"cell": {"a": 3.876, "c": 5.086}, "sites": [["Co", "2g", 0, 0, 0.2318], ["As", "1c", "1/3", "2/3", 0], ["Te", "1f", "2/3", "1/3", 0.5]], "relaxed_in": "r²SCAN", "starting_structure": "a calculated one from the Alexandria database"}, "values": {"magnetic_order": "ferromagnetic", "kind_of_order_is_decided_in_this_method": true, "net_moment_μB_per_formula_unit": 2.51, "magnetisation_T": 0.44, "site_moments_μB": {"Co": 1.41, "As": -0.12, "Te": -0.05}, "spin_polarisation_at_fermi_level_percent": -33, "with_spin_orbit": {"sizes_of_spin_moments_μB": {"Co": 1.41}, "net_spin_moment_μB_per_formula_unit": 2.52}, "without_it_on_the_same_k_points": {"sizes_of_spin_moments_μB": {"Co": 1.41}, "net_spin_moment_μB_per_formula_unit": 2.52}, "list_of_orders": [{"order": "parallel spins", "energy_meV_per_magnetic_atom": 0}, {"order": "spins opposed in none of the Co–Co pairs at 2.36 Å, all at 2.73 Å and 2/3 at 3.88 Å", "energy_meV_per_magnetic_atom": 31}, {"order": "spins opposed in all of the Co–Co pairs at 2.36 Å, all at 2.73 Å and 2/3 at 3.88 Å", "energy_meV_per_magnetic_atom": 40}, {"order": "spins opposed in none of the Co–Co pairs at 2.36 Å, all at 2.73 Å and none at 3.88 Å", "energy_meV_per_magnetic_atom": 46}]}, "ground_state": {"method": "r²SCAN", "program": "dft", "energy_above_hull_meV_per_atom": 127}, "notes_on_the_results": {"notes": ["By their coarse meshes of k-points, the list's energies can be several meV off.", "The polarisation is averaged over about 0.1 eV, and is negative since it favours the minority spin.", "This is the lowest state found from nine collinear starts. The list's distances and energies, per Co, are from rougher runs with fewer k-points, on the structure relaxed from parallel spins. With the two compared states relaxed and with the full k-points, the best other state (spins opposed in all of the pairs at 2.36 Å, all at 2.73 Å and 2/3 at 3.88 Å) lies 9.8 meV per Co higher. The list leaves out further states, from +70 up.", "The best other state, which lay at +40 meV per Co in the rougher runs, has relaxed into a structure that differs from the ground state's by a strain of up to 2.8% and shifts of up to 0.02 Å. A start with parallel spins that is relaxed from there reaches no clearly lower form."]}}